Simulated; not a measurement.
{"formula": "FePt12Ga3", "space_group": "P4/mmm", "property": "orbital make-up of the electronic states", "method": {"name": "r²SCAN, with Löwdin's projections of the states", "program": "our DFT code", "known_error": "In our tests on 61 crystals, our DFT code and VASP agreed within 0.05 eV on a centre and 1 point on a share nine times in ten, but another choice of orbitals often changes a share by 10 to 60% of itself, and typically moves a centre by 0.1 eV, or by 0.3 for an early metal's d and 0.7 for a metal's p."}, "notes": ["Our DFT code projects the states on free atoms' orbitals, made orthogonal by Löwdin's method, and our own script averages over energy, so counts and shares are approximate.", "A shell's centre is the mean energy of the middle 80% of its filled states, over all its element's atoms, and its marks are the means around their 10% and 90% points. Its count includes its share of the bonds, so a formally empty shell has one too.", "Energies are from the Fermi level, and states are counted down to −12 eV, or −17 for Ga 4s and Ga 4p. A shell may have gaps between its marks, so its centre is a mean and needn't be a level. Weight in a distant band can pull a mark far out, and the centre too.", "Densities of states are of both spins, and are converged to about 5%, except beside narrow peaks and in dips. Those at the Fermi level are averaged over about 0.1 eV, so beside a steep edge they take in its tail.", "The rest of the states lies in shells that aren't named, such as most elements' outer s, or in no orbital, as between the atoms. Most metals' empty p shells aren't projected on, so their neighbours' counts and shares take in part of that weight.", "These states are calculated without spin–orbit coupling, which would split Pt 5d.", "The remaining notes are on the crystal's structure and ground state.", "r²SCAN puts the magnetic metals Cr, Fe and Co too low in energy beside many of their compounds, so one that has been made can seem unstable, most of all where that element is among its competing phases.", "r²SCAN can give a metal moments that are too large, or that the real one lacks, and can choose the wrong order."], "values": {"filled_shells": {"Fe 3d": {"electrons_per_atom": 6.3, "centre_eV": -4.17, "lower_mark_eV": -6.1, "upper_mark_eV": -1.4}, "Pt 5d": {"electrons_per_atom": 8.9, "centre_eV": -3.51, "lower_mark_eV": -6.1, "upper_mark_eV": -1.1}, "Ga 4s": {"electrons_per_atom": 1.3, "centre_eV": -6.78, "lower_mark_eV": -9.8, "upper_mark_eV": -0.7}, "Ga 4p": {"electrons_per_atom": 2.1, "centre_eV": -4.99, "lower_mark_eV": -7.9, "upper_mark_eV": -1.7}}, "states_at_the_fermi_level_per_eV_per_atom": 0.63, "mean_states_per_eV_per_atom_in_ranges_from_the_fermi_level": {"−1.5 to 0 eV": 0.84, "−0.3 to 0 eV": 0.66, "0 to 0.3 eV": 0.54, "0 to 1.5 eV": 0.43}, "shares_at_the_fermi_level_percent": {"Pt 5d": 89, "Ga 4p": 3, "Fe 3d": 2, "Ga 4s": 1, "the rest": 5}, "states_at_the_fermi_level_per_eV_per_atom_of_its_element": {"Fe 3d": 0.17, "Pt 5d": 0.74, "Ga 4s": 0.047, "Ga 4p": 0.085}}, "structure": {"cell": {"a": 3.901, "c": 15.624}, "sites": [["Fe", "1a", 0, 0, 0], ["Pt", "1c", 0.5, 0.5, 0], ["Pt", "1d", 0.5, 0.5, 0.5], ["Pt", "2h", 0.5, 0.5, 0.2492], ["Pt", "4i", 0, 0.5, 0.1233], ["Pt", "4i", 0, 0.5, 0.3747], ["Ga", "1b", 0, 0, 0.5], ["Ga", "2g", 0, 0, 0.2506]], "relaxed_in": "r²SCAN", "starting_structure": "a calculated one from the Alexandria database"}, "ground_state": {"method": "r²SCAN", "program": "our DFT code", "energy_above_hull_meV_per_atom": 14, "magnetic_order": "antiferromagnetic"}, "notes_on_the_results": {"notes": ["Within 1.5 eV of the Fermi level the density of states, per eV and atom and averaged over about 0.1 eV, is highest (1.36) at the lower end of that range. Within 1.5 eV of the Fermi level it is lowest (0.21) at +1.40 eV."]}, "run_times": {"this_property": ["Our DFT code, r²SCAN single point with density of states (32 atoms, 225 k-points, 1,377-point k-mesh for the density of states, spin-polarised): 11 min on 16 vCPUs (Intel Xeon)."]}}